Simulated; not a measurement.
{"title": "On CaF₂(111), one Ca atom takes 1 py", "sort": "ligand addition", "process": "A model of a step in thermal atomic layer etching. Materials and reagents are varied systematically, so this pair needn't be a known or workable etch.", "surface": "CaF₂(111). The reacting atom is one of the top Ca atoms, chosen for its low coordination. It starts with 7 F as neighbours, of which no F is terminal.", "notation": "Each energy is that of its equation's right side less the left, so it's negative where energy is released. What isn't in square brackets is a gas. py is pyridine.", "series": [{"series": "On fluorides and fluorinated surfaces, a metal atom takes 1 py", "what_changes": "the surface", "here": "CaF₂(111)"}, {"series": "On the (111) face of a fluorite difluoride, a metal atom takes 1 py", "what_changes": "the compound", "here": "CaF₂"}, {"series": "On CaF₂(111), one Ca atom takes 1 of a neutral base", "what_changes": "the ligand", "here": "py"}, {"series": "On CaF₂(111), one Ca atom takes one py after another", "what_changes": "their number", "here": 1}], "method": {"slab": "The slab was cut from the crystal, at r²SCAN+rVV10's lattice, as a stoichiometric and nonpolar one whose ending the learned potential PET-MAD chose. Both its sides were relaxed in r²SCAN+rVV10 before its lowest atoms were held. For this record DFT relaxed all but the 24 held atoms of the slab's 108 (Ca₃₆F₇₂), in a periodic cell of 13.27 by 13.27 Å at 60° (1.52 nm²) that is 27.5 Å high.", "dft": "Plane-wave PAW DFT in our DFT code, with a cutoff of 570 eV (around which the plane waves fade out), the Γ point alone, Gaussian smearing of 0.02 eV and a dipole correction. Each gas is one molecule in a box, at the same cutoff. Structures were converged on r²SCAN+rVV10's own forces, to 0.03 eV/Å unless a doubt says otherwise, by our optimiser, in which a learned potential only chooses the next point. Each energy is then a single point with a search for lower electronic states, magnetic ones included. The values in HSE06-D3(BJ), rev-vdW-DF2, RPBE and ωB97M-V are such single points on r²SCAN+rVV10's structures, and not those methods' own minima or saddles. RPBE has no dispersion term, so can put a state that dispersion binds, as it does a large adsorbed molecule, far too high.", "search": "Each changed surface was searched with the potential PET-MAD-S 1.6, learned from r²SCAN without spin, with D3(BJ) added, in 144 to 480 relaxations from random starts, short hot dynamics, ligands placed anew and hops of anions. Only forms in which every ligand is whole and bonded to the reacting atom, and no other metal atom has moved by over 1.6 Å, were counted. Those counts include a deeper search, from new starts and with more moves of anions, for the surface without its Ca atom and 2 F. The vacancy was also searched without the limit on moves, which gained 0.1 eV at most. Molecules' shapes and spins were searched with the learned potential OrbMol-v2. DFT relaxed the lowest one or few of each, and its own lowest is given. A lower form may exist.", "crystal": "The bulk crystal is CaF₂ in the space group Fm-3m, relaxed in r²SCAN+rVV10, with a 7×7×7 mesh of k-points."}, "known_errors": ["This sort of step hasn't been checked against measurements on surfaces.", "A search with twice the effort and another seed led DFT to a form of one of the changed surfaces over 0.1 eV lower in 11 of 46 repeated cases (by up to 1.33 eV). Those repeats were made without any deeper search. On halides, slabs with 1.5 to 2.1 times the atoms changed 12 cases' energies by 0.076 eV on average (2.1% of their mean size), and by at most 0.22. VASP, on the same structures and where it found the same total moments, changed 26 cases' energies by 0.035 eV on average (1.3% of their mean size), and by at most 0.18. A finer k-mesh changed 24 cases' energies by 0.007 eV on average (0.2% of their mean size), and by at most 0.08.", "With two or more ligands on the atom, one search alone can miss a far lower form. ", "Molecules and crystals passed our check of the changes between like cases, against measured or tabulated enthalpies, which include the vibrations that these energies lack. r²SCAN+rVV10's mean errors, with their shares of the enthalpies' mean size, were 0.17 eV (5%) for 19 sublimations of halides, 0.10 eV (9%) for 13 gaseous dimers and adducts, 0.31 eV (33%) for 9 gas reactions that each exchange two to four F for Cl (half of it from InF₃ alone) and 0.33 eV (35%) for 4 reactions that form gaseous acetylacetonates. In the first two groups its values mostly lie above the enthalpies. On r²SCAN+rVV10's structures the four shares were 4, 8, 50 and 52% in HSE06-D3(BJ); 11, 10, 39 and 46% in rev-vdW-DF2; 43, 42, 41 and 53% in RPBE; 4, 5, 35 and 24% in ωB97M-V.", "Energies are electronic ones, extrapolated to no smearing, with no zero-point, thermal or entropy terms and no spin–orbit coupling. They hold for this slab and coverage, and the slab's size wasn't varied for this case.", "These are differences between minima. No barrier was calculated, nor any decomposition of the ligands, and each gas is the one written molecule, though some would condense or form larger ones."], "values": [{"quantity": "energy to take up the last ligand", "definition": "[the starting surface] + pyridine → [the surface with 1 py on its Ca atom]", "eV": {"r²SCAN+rVV10": -0.69, "HSE06-D3(BJ)": -0.74, "rev-vdW-DF2": -0.61, "RPBE": -0.13, "ωB97M-V": -0.68}, "agreement": "The 4 methods with dispersion agree on the sign, and span 0.13 eV, or 19% of r²SCAN+rVV10's value. RPBE, without dispersion, has the same sign as r²SCAN+rVV10."}, {"quantity": "energy for the atom to leave with its ligands", "definition": "[the surface with 1 py on its Ca atom] → [the surface without its Ca atom and 2 F] + CaF₂(py)", "eV": {"r²SCAN+rVV10": 6.15, "HSE06-D3(BJ)": 6.08, "rev-vdW-DF2": 5.48, "RPBE": 4.01, "ωB97M-V": 6.22}, "agreement": "The 4 methods with dispersion agree on the sign, and span 0.74 eV, or 12% of r²SCAN+rVV10's value. RPBE, without dispersion, has the same sign as r²SCAN+rVV10."}, {"quantity": "energy for the atom to leave as its plain halide", "definition": "[the starting surface] → [the surface without its Ca atom and 2 F] + CaF₂", "eV": {"r²SCAN+rVV10": 6.55, "HSE06-D3(BJ)": 6.46, "rev-vdW-DF2": 5.92, "RPBE": 4.75, "ωB97M-V": 6.66}, "agreement": "The 4 methods with dispersion agree on the sign, and span 0.74 eV, or 11% of r²SCAN+rVV10's value. RPBE, without dispersion, has the same sign as r²SCAN+rVV10."}, {"quantity": "energy of the whole removal from this site", "definition": "[the starting surface] + pyridine → [the surface without its Ca atom and 2 F] + CaF₂(py)", "eV": {"r²SCAN+rVV10": 5.46, "HSE06-D3(BJ)": 5.34, "rev-vdW-DF2": 4.87, "RPBE": 3.87, "ωB97M-V": 5.54}, "agreement": "The 4 methods with dispersion agree on the sign, and span 0.67 eV, or 12% of r²SCAN+rVV10's value. RPBE, without dispersion, has the same sign as r²SCAN+rVV10."}, {"quantity": "energy of the whole removal from the bulk crystal", "definition": "[one Ca atom's share of the bulk crystal] + pyridine → CaF₂(py)", "eV": {"r²SCAN+rVV10": 3.52, "HSE06-D3(BJ)": 3.45, "rev-vdW-DF2": 3.08, "RPBE": 2.32, "ωB97M-V": 3.48}, "agreement": "The 4 methods with dispersion agree on the sign, and span 0.44 eV, or 12% of r²SCAN+rVV10's value. RPBE, without dispersion, has the same sign as r²SCAN+rVV10."}], "states": {"about": "All of these are r²SCAN+rVV10's, unless a key names another method. An atom's number is its place in the cell, and a bonded neighbour is any atom within about 1.3 times the sum of the covalent radii. A slab's gap and edges are those of the whole thin slab at its k-points, surface states and underside included, so they aren't the material's own. Where a molecule has no bound empty level, its LUMO is a state of its box. The dipole is the whole cell's, and is positive where its positive end is on top. Numbers differ from state to state. Positions are those of the reacting atom, its ligands and their bonded neighbours, or of the atoms around a vacancy, with the vacuum along +z.", "each": [{"state": "the starting surface", "formula": "Ca₃₆F₇₂", "bonded_neighbours_Å": {"Ca16": "F64 2.33, F96 2.35, F65 2.35, F86 2.35, F84 2.35, F67 2.35, F87 2.35"}, "bonds_that_tie_it_to_the_surface_Å": {"Ca16": [2.33, 2.35, 2.35, 2.35, 2.35, 2.35, 2.35]}, "bader_charges_e": {"Ca16": 1.7}, "gap_eV": {"r²SCAN+rVV10": 7.54, "HSE06-D3(BJ)": 8.63}, "band_edges_from_the_vacuum_eV": {"r²SCAN+rVV10": {"highest_filled": -8.5, "lowest_empty": -0.96}, "HSE06-D3(BJ)": {"highest_filled": -9.56, "lowest_empty": -0.93}}, "dipole_e_Å": 0.03, "positions_Å": "Ca16 9.95 9.58 13.05; F64 9.95 9.58 10.71; F65 7.74 9.58 12.25; F67 11.06 7.66 12.26; F84 11.06 11.49 12.26; F86 8.85 7.66 13.84; F87 12.16 9.58 13.84; F96 8.85 11.49 13.85"}, {"state": "the surface with 1 py on its Ca atom", "formula": "Ca₃₆C₅H₅NF₇₂", "other_starts_relaxed_by_dft_lie_higher_by_eV": [0.0], "bonded_neighbours_Å": {"Ca16": "F84 2.37, F65 2.37, F67 2.38, F87 2.40, F86 2.40, F96 2.41, F64 2.44, N109 2.56"}, "bonds_that_tie_it_to_the_surface_Å": {"Ca16": [2.37, 2.37, 2.38, 2.4, 2.4, 2.41, 2.44]}, "ligands'_bonds_to_metal_atoms_Å": ["py: N109–Ca16 2.56"], "rise_from_its_starting_place_Å": 0.12, "bader_charges_e": {"Ca16": 1.69, "N109": -1.29, "sum over the ligands": 0.03}, "gap_eV": {"r²SCAN+rVV10": 5.0, "HSE06-D3(BJ)": 5.87}, "band_edges_from_the_vacuum_eV": {"r²SCAN+rVV10": {"highest_filled": -6.76, "lowest_empty": -1.76}, "HSE06-D3(BJ)": {"highest_filled": -7.24, "lowest_empty": -1.37}}, "dipole_e_Å": 0.6, "positions_Å": "Ca16 9.95 9.58 13.17; F64 9.95 9.57 10.73; F65 7.75 9.58 12.29; F67 11.06 7.66 12.29; F84 11.05 11.49 12.29; F86 8.81 7.57 13.82; F87 12.25 9.56 13.83; F96 8.80 11.57 13.86; N109 9.98 9.48 15.72; C110 9.43 10.36 16.56; C111 9.47 10.21 17.94; C112 10.11 9.11 18.48; C113 10.68 8.19 17.61; C114 10.59 8.41 16.25; H115 8.94 11.21 16.10; H116 9.01 10.96 18.58; H117 10.16 8.96 19.55; H118 11.19 7.31 17.98; H119 11.02 7.71 15.54"}, {"state": "pyridine", "formula": "C₅H₅N", "bader_charges_e": {"N1": -1.24}}, {"state": "the surface without its Ca atom and 2 F", "formula": "Ca₃₅F₇₀", "other_starts_relaxed_by_dft_lie_higher_by_eV": [0.26, 0.45], "bonded_neighbours_Å": {"F64": "Ca30 2.25, Ca35 2.25, Ca14 2.38", "F63": "Ca14 2.24, Ca31 2.25, Ca15 2.25", "F66": "Ca21 2.21, Ca23 2.29, Ca15 2.33", "F83": "Ca32 2.21, Ca33 2.29, Ca31 2.33", "F93": "Ca33 2.21, Ca23 2.21", "Ca23": "F93 2.21, F66 2.29, F84 2.37, F37 2.38, F44 2.39, F48 2.43, F86 2.49", "Ca33": "F93 2.21, F83 2.29, F85 2.37, F72 2.38, F44 2.39, F70 2.43, F92 2.49", "Ca35": "F71 2.22, F64 2.25, F74 2.26, F87 2.30, F78 2.31, F90 2.33"}, "gap_eV": {"r²SCAN+rVV10": 6.36, "HSE06-D3(BJ)": 7.39}, "dipole_e_Å": 0.2, "positions_Å": "Ca23 -0.04 7.70 13.10; Ca33 -0.04 11.45 13.10; Ca35 6.43 11.42 12.96; F63 9.95 9.58 10.56; F64 7.56 9.57 12.35; F66 -2.18 7.48 12.32; F83 -2.18 11.68 12.31; F93 -0.58 9.58 14.14"}, {"state": "CaF₂(py)", "formula": "CaC₅H₅NF₂", "bonded_neighbours_Å": {"Ca1": "F2 2.01, F3 2.03, N4 2.47"}, "bader_charges_e": {"Ca1": 1.64, "F2": -0.84, "F3": -0.84, "N4": -1.34}, "homo_lumo_gap_eV": {"r²SCAN+rVV10": 3.99, "HSE06-D3(BJ)": 5.49}, "positions_Å": "Ca1 7.33 6.95 7.84; F2 6.15 6.43 6.30; F3 8.43 6.28 9.41; N4 7.94 9.30 8.32; C5 8.74 9.36 9.40; C6 9.23 10.57 9.89; C7 8.88 11.74 9.25; C8 8.05 11.68 8.14; C9 7.61 10.44 7.71; H10 8.98 8.41 9.86; H11 9.87 10.57 10.76; H12 9.24 12.70 9.61; H13 7.75 12.58 7.61; H14 6.96 10.35 6.84"}, {"state": "CaF₂", "formula": "CaF₂", "bonded_neighbours_Å": {"Ca1": "F3 1.98, F2 1.98"}, "bader_charges_e": {"Ca1": 1.65, "F3": -0.82}}]}, "run_times": ["r²SCAN+rVV10 relaxation in our DFT code, with the learned potential PET-MAD choosing the steps, 9 runs (105 to 119 atoms): 29 to 154 s each on 16 vCPUs (AMD EPYC, Intel Xeon).", "r²SCAN+rVV10 single point in our DFT code, with a search for lower electronic states, 9 runs (105 to 119 atoms): 48 to 415 s each on 16 vCPUs (AMD EPYC, Intel Xeon).", "search for low forms with the learned potential PET-MAD and D3(BJ), 5 runs (105 to 119 atoms): 1,836 to 3,940 s each on 16 vCPUs (AMD EPYC).", "search for low forms with the learned potential PET-MAD and D3(BJ) (108 atoms): 2,636 s on 32 vCPUs (AMD EPYC).", "rev-vdW-DF2 single point in our DFT code, with a search for lower electronic states, 4 runs (105 to 119 atoms): 33 to 120 s each on 16 vCPUs (AMD EPYC, AMD EPYC 9755).", "RPBE single point in our DFT code, with a search for lower electronic states, 4 runs (105 to 119 atoms): 28 to 82 s each on 16 vCPUs (AMD EPYC, AMD EPYC 9755).", "HSE06-D3(BJ) single point in our DFT code, with a search for lower electronic states (108 atoms): 13 s on one H100.", "ωB97M-V single point in our DFT code, with a search for lower electronic states, 3 runs (105 to 108 atoms): 31 to 35 s each on one H200.", "HSE06-D3(BJ) single point in our DFT code, with a search for lower electronic states (119 atoms): 507 s on 16 vCPUs (AMD EPYC 9755).", "ωB97M-V single point in our DFT code, with a search for lower electronic states (119 atoms): 2,139 s on 16 vCPUs (Intel Xeon 6975P-C).", "search for a molecule's low forms with the learned potential OrbMol-v2, 3 runs (3 to 14 atoms): 8 to 45 s each on 8 vCPUs (AMD EPYC, Intel Xeon).", "r²SCAN+rVV10 relaxation of a molecule in our DFT code, with the learned potential OrbMol-v2 choosing the steps, 3 runs (3 to 14 atoms): 17 to 237 s each on 16 vCPUs (AMD EPYC, Intel Xeon).", "r²SCAN+rVV10 single point of a molecule in our DFT code, with a search for lower electronic states, 3 runs (3 to 14 atoms): 32 to 278 s each on 8 vCPUs (AMD EPYC, Intel Xeon).", "rev-vdW-DF2 single point of a molecule in our DFT code, with a search for lower electronic states, 3 runs (3 to 14 atoms): 20 to 125 s each on 8 vCPUs (AMD EPYC, Intel Xeon).", "RPBE single point of a molecule in our DFT code, with a search for lower electronic states, 3 runs (3 to 14 atoms): 10 to 57 s each on 8 vCPUs (AMD EPYC, Intel Xeon).", "HSE06-D3(BJ) single point of a molecule in our DFT code, with a search for lower electronic states, 2 runs (3 to 11 atoms): 27 to 37 s each on 8 vCPUs (AMD EPYC).", "ωB97M-V single point of a molecule in our DFT code, with a search for lower electronic states, 2 runs (3 to 11 atoms): 57 to 92 s each on 8 vCPUs (AMD EPYC).", "HSE06-D3(BJ) single point in our DFT code, with a search for lower electronic states, 2 runs (105 atoms): 15 to 19 s each on one H200.", "HSE06-D3(BJ) single point of a molecule in our DFT code, with a search for lower electronic states (14 atoms): 13 s on one H100.", "ωB97M-V single point of a molecule in our DFT code, with a search for lower electronic states (14 atoms): 19 s on one H100.", "r²SCAN+rVV10 single point of the bulk crystal in our DFT code, with a search for lower electronic states (3 atoms): 4 s on 16 vCPUs (AMD EPYC).", "rev-vdW-DF2 single point of the bulk crystal in our DFT code, with a search for lower electronic states (3 atoms): 3 s on 16 vCPUs (AMD EPYC).", "RPBE single point of the bulk crystal in our DFT code, with a search for lower electronic states (3 atoms): 4 s on 16 vCPUs (AMD EPYC).", "HSE06-D3(BJ) single point of the bulk crystal in our DFT code, with a search for lower electronic states (3 atoms): 34 s on 16 vCPUs (AMD EPYC).", "ωB97M-V single point of the bulk crystal in our DFT code, with a search for lower electronic states (3 atoms): 17 s on one H200."]}